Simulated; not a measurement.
{"formula": "Pr3Au3Bi4", "space_group": "I-43d", "property": "effective masses", "method": {"name": "r²SCAN+rVV10 without spin–orbit coupling or phonons, as the bare bands' conductivity masses, averaged over each edge's carriers at 300 K", "program": "Our DFT code and BoltzTraP2 26.3.1", "known_error": "We have no test with 4f electrons in the core, and in our tests on two lead chalcogenides, of whose gaps spin–orbit coupling takes much, masses without it were about four times the measured ones or more."}, "notes": ["The distance to the next band is the least at one k-point, among the states within 0.1 eV of the edge.", "Spin–orbit coupling on its heavy atoms can change the masses markedly.", "Real 4f levels, which are left out, can lie within the gap, and then take the place of a band edge.", "Spin–orbit coupling splits a degenerate valence top, and in our tests on nine cubic crystals made the holes' density-of-states mass 1.8 times lighter.", "Coordinates of k are in the reciprocal axes of the conventional cell.", "The remaining notes are on the crystal's structure and ground state.", "Pr is calculated as trivalent, with its 4f electrons held in the core, so their moment and levels are left out. Its PAW file is pslibrary's, regenerated with an added f projector that was set by agreement with VASP.", "Without spin–orbit coupling, the gap in r²SCAN+rVV10 of a compound of Pb, Bi or Po can be far wider than the real one, as it is in PbTe and Bi₂Te₃."], "caution": "Some of these results are doubtful; see the notes after them.", "values": {"electron_mass_mₑ": 0.2, "electron_density_of_states_mass_mₑ": 0.63, "effective_density_of_conduction_states_at_300_K_per_cm3": 1.3e+19, "conduction_bottom_at": "near k = (0.58, 0, 0)", "distance_to_the_next_conduction_band_eV": 0.0, "hole_mass_mₑ": 1.1, "hole_density_of_states_mass_mₑ": 6.3, "effective_density_of_valence_states_at_300_K_per_cm3": 3.9e+20, "valence_top_at": "near k = (0.43, 0, 0)", "distance_to_the_next_valence_band_eV": 0.0}, "structure": {"cell": {"a": 10.26}, "sites": [["Pr", "12a", 0.375, 0, 0.25], ["Au", "12b", 0.875, 0, 0.25], ["Bi", "16c", 0.0881, 0.0881, 0.0881]], "relaxed_in": "r²SCAN+rVV10", "starting_structure": "a calculated one from the Materials Project"}, "ground_state": {"method": "r²SCAN+rVV10", "program": "our DFT code", "energy_above_hull_meV_per_atom": 0, "magnetic_order_without_4f_moments": "none"}, "notes_on_the_results": {"notes": ["Two bands meet at the valence top.", "Spin–orbit coupling, which is left out, may take much of so narrow a gap or invert it, which would make these masses false.", "The remaining notes are on the crystal's structure and ground state.", "A further run in VASP shows that spin–orbit coupling may open, close or invert a gap in the ground state."]}, "run_times": {"this_property": ["Our DFT code, r²SCAN+rVV10 single point with band energies, 6 runs (20 atoms, 4×4×4 k-mesh): from 23 s (bands at 10 k-points) to 2.4 min (bands at 320 k-points) on 16 vCPUs (AMD EPYC), summing to 9.4 min.", "Our DFT code, r²SCAN+rVV10 single point with band energies (20 atoms, 4×4×4 k-mesh, bands at 1 k-point): 34 s on 4 vCPUs (AMD EPYC).", "BoltzTraP2, band interpolation and Boltzmann transport (20 atoms, 7 bands, 501 irreducible k-points): 10 s on 4 vCPUs (AMD EPYC).", "Together these used 2.6 vCPU-hours."]}}